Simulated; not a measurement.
{"formula": "GdHg3", "space_group": "P6_3/mmc", "property": "magnetic ground state among collinear orders", "method": {"name": "r²SCAN", "program": "dft", "known_error": "On compounds whose moments are Gd's in our tests, it told rightly whether a magnet has a net moment or is an antiferromagnet in 74 of 88, and gave a net moment to 14 of the 68 antiferromagnets. Its competing phases and elements may have used one too. Put on one zero, their energies agreed within 0.13 meV per atom in nine of ten, but about one magnetic run in fifty ended in another state."}, "notes": ["The moments are spins alone, and a site's is that within a sphere whose radius is about 0.4 of its atom's shortest bond.", "The values with spin–orbit coupling rest on a further run, with no atom moved and the spins started along c. All the others leave it out.", "r²SCAN can choose the wrong magnetic order in a metal."], "caution": "Some of these results are doubtful; see the notes after them.", "structure": {"cell": {"a": 6.653, "c": 4.973}, "sites": [["Gd", "2c", "1/3", "2/3", 0.25], ["Hg", "6h", 0.8355, 0.671, 0.25]], "relaxed_in": "r²SCAN", "starting_structure": "a calculated one from the Materials Project"}, "values": {"magnetic_order": "antiferromagnetic", "kind_of_order_is_decided_in_this_method": true, "net_moment_μB_per_formula_unit": 0.0, "site_moments_μB": {"Gd": [7.2, -7.2]}, "with_spin_orbit": {"sizes_of_spin_moments_μB": {"Gd": 7.16}}, "without_it_on_the_same_k_points": {"sizes_of_spin_moments_μB": {"Gd": 7.2}}, "list_of_orders": [{"order": "the ground state's order (spins opposed in all of the Gd–Gd pairs at 4.58 Å and none at 6.67 Å)", "energy_meV_per_magnetic_atom": -19.0}, {"order": "spins opposed in half of the Gd–Gd pairs at 4.58 Å and none at 6.67 Å", "energy_meV_per_magnetic_atom": -7.0}, {"order": "spins opposed in 2/3 of the Gd–Gd pairs at 4.58 Å and 2/3 at 6.67 Å", "energy_meV_per_magnetic_atom": -0.4}, {"order": "spins opposed in half of the Gd–Gd pairs at 4.58 Å and 2/3 at 6.67 Å", "energy_meV_per_magnetic_atom": -0.2}, {"order": "parallel spins", "energy_meV_per_magnetic_atom": 0}]}, "ground_state": {"method": "r²SCAN", "program": "dft", "energy_above_hull_meV_per_atom": 0}, "notes_on_the_results": {"notes": ["By their coarse meshes of k-points, the list's energies can be several meV off.", "Learned potentials relaxed some other structures of this formula and put them higher, and DFT didn't calculate them, so one may still be lower.", "Spins are opposed in all of the Gd–Gd pairs at 4.58 Å and in none at 4.97 Å. The spins form alternating (001) layers, 2.5 Å apart.", "This is the lowest state found from six collinear starts. The list's distances and energies, per Gd, are from rougher runs with fewer k-points, on the structure relaxed from parallel spins. With the two compared states relaxed and with the full k-points, this state lies 13.1 meV per Gd below parallel spins. The list leaves out further states, from +8.2 up."]}}